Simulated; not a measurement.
{"formula": "KInPuCl5", "space_group": "P-1", "property": "magnetic ground state among collinear orders", "method": {"name": "r²SCAN+rVV10", "program": "dft", "known_error": "On compounds of Ce, Yb and the actinides in our tests, it told rightly whether a magnet has a net moment or is an antiferromagnet in 29 of 41, and gave moments to 30 of 43 that have no magnetic order."}, "notes": ["The moments are spins alone, and a site's is that within a sphere whose radius is about 0.4 of its atom's shortest bond.", "A label such as Pu1 counts that element's sites, in the structure's order.", "The values with spin–orbit coupling rest on a further run, with no atom moved and the spins started along c. All the others leave it out. A small change in an actinide's spin doesn't show that the coupling matters little.", "A partly filled 5f shell has several states in r²SCAN, and a calculation can end in one that is up to 0.1 eV per atom above the lowest, with another gap and another ranking of the magnetic orders.", "The moments on plutonium are the spins alone, without the orbital moment, which opposes the spin and is usually as large or larger. The real moments on plutonium, and their order, may be quite different, or they may vanish. With five 5f electrons plutonium's real moment is about 1 μB at most, and with six it is zero, so a larger spin here doesn't mean a larger real moment.", "r²SCAN puts the filled 5f levels of plutonium too high and the empty ones too low, so the real gap may be much wider than r²SCAN's, as it was by 1.5 to 2 eV in our tests of three dioxides.", "With spin–orbit coupling a gap in r²SCAN+rVV10 is usually too narrow, so it needn't be nearer the real one than the gap without."], "caution": "Some of these results are doubtful; see the notes after them.", "structure": {"cell": {"a": 7.208, "b": 7.245, "c": 10.954, "alpha": 112.97, "beta": 90.34, "gamma": 107.76}, "sites": [["K", "2i", 0.3267, 0.6902, 0.1709], ["In", "2i", 0.3161, 0.6776, 0.689], ["Pu", "1a", 0, 0, 0], ["Pu", "1b", 0, 0, 0.5], ["Cl", "2i", 0.1038, 0.6509, 0.4147], ["Cl", "2i", 0.1069, 0.65, 0.9117], ["Cl", "2i", 0.082, 0.0368, 0.2602], ["Cl", "2i", 0.3755, 0.2419, 0.03], ["Cl", "2i", 0.3692, 0.2716, 0.6085]], "relaxed_in": "r²SCAN+rVV10", "starting_structure": "a calculated one from the Alexandria database"}, "values": {"magnetic_order": "ferromagnetic", "kind_of_order_is_decided_in_this_method": false, "net_moment_μB_per_formula_unit": 5.0, "magnetisation_T": 0.23, "site_moments_μB": {"Pu1": 4.69, "Pu2": 4.69}, "with_spin_orbit": {"sizes_of_spin_moments_μB": {"Pu": 4.53}, "net_spin_moment_μB_per_formula_unit": 4.86}, "without_it_on_the_same_k_points": {"sizes_of_spin_moments_μB": {"Pu": 4.69}, "net_spin_moment_μB_per_formula_unit": 5.0}, "list_of_orders": [{"order": "spins opposed in none of the Pu1–Pu2 pairs at 5.48 Å, none at 7.18 Å, all of the Pu1–Pu1 pairs at 7.21 Å and none at 7.24 Å", "energy_meV_per_magnetic_atom": -23}, {"order": "spins opposed in none of the Pu1–Pu2 pairs at 5.48 Å, all at 7.18 Å, all of the Pu1–Pu1 pairs at 7.21 Å and all at 7.24 Å", "energy_meV_per_magnetic_atom": -22}, {"order": "spins opposed in half of the Pu1–Pu2 pairs at 5.48 Å, half at 7.18 Å, all of the Pu1–Pu1 pairs at 7.21 Å and all at 7.24 Å", "energy_meV_per_magnetic_atom": -22}, {"order": "spins opposed in all of the Pu1–Pu2 pairs at 5.48 Å, none at 7.18 Å, none of the Pu1–Pu1 pairs at 7.21 Å and all at 7.24 Å", "energy_meV_per_magnetic_atom": -20}, {"order": "parallel spins", "energy_meV_per_magnetic_atom": 0}]}, "ground_state": {"method": "r²SCAN+rVV10", "program": "dft", "energy_above_hull_meV_per_atom": 70}, "notes_on_the_results": {"notes": ["By their coarse meshes of k-points, the list's energies can be several meV off.", "The crystal's relaxation moved far from the starting structure.", "The magnetic order is undecided, since the lowest states are too close to rank with confidence. One of them has opposed spins and no net moment, and the values are for another. The pairs that Cl bridges at over 140° are Pu–Cl–Pu at 5.48 Å (157°).", "This is the lowest state found from 17 collinear starts. The list's distances and energies, per Pu, are from rougher runs with fewer k-points, on the structure relaxed from parallel spins. With the full k-points, and relaxed only where that promised a gain, the best other state lies 0.1 meV per Pu higher. The list leaves out further states, from −21 up.", "The rougher runs and the final ones disagree by far more than their k-points explain, so they probably reached different fillings of the orbitals. So the differences from parallel spins in the list aren't couplings of the spins, and the order is in doubt."]}}